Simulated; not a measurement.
{"material": "amorphous Hf₆₀Al₁₆Zr₁₆La₈ oxide", "nominal_atomic_percent": {"Al": 5.56, "Hf": 20.83, "La": 2.78, "O": 65.28, "Zr": 5.56}, "how_its_cells_were_made": "The learned potential PET-MAD-S 1.6 cooled 6 melts of about 99 atoms (starting temperature 4100 to 4500 K) at 91 to 99 K/ps, with its pressure corrected to DFT's, to 45% of their starting temperature, and then to 300 K in a few ps. VASP, in r²SCAN+rVV10 without spin, then relaxed each glass's atoms and volume at 0 K. Springs kept the hot anions from pairing. So fast a quench leaves more disorder than a real glass has, and the composition may really crystallise or unmix.", "cell": "Number 4 of 6. One cell's values scatter about the glass's.", "atoms_in_the_cell": {"Al": 5, "Hf": 21, "La": 3, "O": 64, "Zr": 5}, "structure": {"method": "A learned potential's quench, last relaxed in r²SCAN+rVV10 by our DFT code.", "cubic_cell_side_angstrom": 10.607, "positions_angstrom": {"Al": [[4.32, 3.18, 3.86], [3.65, 9.55, 1.51], [9.11, 0.22, 0.55], [8.44, 5.53, 8.54], [6.64, 3.53, 2.32]], "Hf": [[9.49, 2.44, 2.66], [0.71, 7.05, 6.64], [9.92, 10.33, 5.07], [0.5, 8.73, 1.82], [5.36, 5.76, 5.11], [5.25, 0.36, 4.27], [3.43, 3.37, 0.43], [2.11, 1.23, 6.26], [4.11, 8.57, 7.15], [3.24, 4.07, 7.19], [2.76, 0.12, 9.82], [0.14, 3.98, 7.18], [7.74, 8.37, 3.55], [10.4, 9.65, 8.39], [9.16, 5.77, 1.26], [5.42, 5.8, 8.93], [2.09, 1.37, 2.88], [2.97, 8.26, 4.07], [8.95, 5.29, 4.96], [7.49, 2.62, 5.25], [7.93, 3.13, 10.23]], "La": [[1.59, 5.18, 3.12], [2.05, 6.44, 9.98], [7.47, 8.29, 10.25]], "O": [[0.42, 5.43, 5.37], [7.61, 2.1, 1.51], [8.27, 7.52, 1.77], [2.5, 7.79, 6.08], [7.12, 6.85, 8.17], [5.57, 7.69, 6.01], [5.39, 4.57, 3.17], [8.87, 1.36, 4.36], [9.02, 6.36, 9.96], [6.96, 4.59, 5.62], [4.32, 0.51, 2.29], [2.23, 9.07, 0.37], [0.72, 2.86, 3.19], [3.45, 1.62, 4.49], [5.4, 3.0, 1.02], [1.24, 7.61, 3.49], [4.72, 5.48, 7.07], [7.93, 9.69, 5.32], [9.72, 9.22, 3.33], [1.66, 5.41, 7.69], [3.95, 9.76, 5.21], [4.18, 8.16, 2.34], [5.82, 9.65, 7.72], [6.34, 6.87, 3.54], [0.86, 7.97, 8.49], [4.01, 7.4, 8.72], [6.63, 1.66, 9.39], [9.53, 3.85, 8.89], [7.38, 4.71, 1.14], [8.45, 9.33, 8.3], [2.19, 9.83, 2.66], [3.95, 4.17, 5.24], [1.41, 2.81, 8.37], [3.21, 10.39, 7.84], [3.85, 2.16, 7.16], [3.67, 6.39, 3.99], [9.69, 3.62, 0.91], [8.23, 7.14, 5.2], [3.92, 4.43, 9.25], [5.93, 2.27, 3.73], [7.02, 4.45, 8.94], [6.38, 9.77, 3.24], [9.79, 5.48, 3.15], [3.45, 5.43, 1.21], [9.2, 1.5, 9.95], [1.15, 0.52, 4.56], [5.72, 6.72, 0.12], [7.43, 10.33, 0.69], [3.16, 3.17, 2.52], [10.2, 8.69, 6.35], [9.52, 5.83, 7.17], [8.06, 3.69, 3.56], [1.64, 3.11, 5.99], [10.27, 0.8, 1.77], [0.24, 0.47, 6.88], [1.54, 4.14, 0.12], [4.65, 9.93, 0.05], [4.14, 1.64, 9.8], [9.22, 3.41, 6.0], [2.14, 1.62, 0.7], [0.5, 6.81, 1.16], [0.87, 0.44, 9.41], [9.9, 9.3, 0.09], [6.21, 1.28, 6.11]], "Zr": [[0.45, 2.5, 10.11], [5.07, 6.34, 2.0], [5.8, 0.96, 0.71], [5.32, 1.02, 7.99], [7.42, 8.41, 6.77]]}}, "density": {"method": "The volume that VASP's r²SCAN+rVV10 gave after the learned potential's quench.", "known_error": "It was 4% from the measured density (root mean square) in 45 oxide glasses and dense films.", "g_per_cm3": 8.04}, "thermal_conductivity": {"method": "Calculated by the harmonic theory of Allen and Feldman, in r²SCAN+rVV10 without spin, by our plane-wave PAW DFT code. That relaxed the cell's atoms again at its volume, to 0.003 eV/Å, and found its force constants by perturbation theory, at 500 eV and Γ. They were interpolated to 4×4×4 wavevectors, with the long-ranged forces of the Born charges. A mode's diffusivity sums its couplings to the others by the heat flux, and we gave that sum's delta function a Gaussian's standard deviation of 1.2 meV, which is four spacings of the lower half of the modes. The modes have Bose–Einstein statistics, and the structure is frozen at every temperature. Anharmonicity, the long free paths of sound waves, any electrons' heat and a film's interfaces are left out.", "known_error": "It usually reads low, and it failed its check on films. For about 55 bulk oxide glasses at room temperature, it gave a median 0.8 of the measured value, and 0.65 to 1.1 for eight in ten. About a quarter of those were measured as diffusivities, which we multiplied by our own heat capacities. For 19 oxide and nitride films the median was 0.8 too, but that range was 0.5 to 1.6, and it predicted the changes between one laboratory's films no better than assuming none. In–Zn and In–Ga–Zn oxides read 0.45 to 0.75, and no oxide of Hf or Zr could be checked. Other temperatures are nearly unchecked, and the cold values can be much lower still, as Si₃N₄'s was at 100 K.", "cautions": ["Some of these results are doubtful; see the notes after them."], "at_300_k_w_per_m_k": 0.886, "along_x_y_and_z_at_300_k_w_per_m_k": [0.9, 0.891, 0.867], "by_temperature_w_per_m_k": {"100 K": 0.415, "150 K": 0.587, "200 K": 0.72, "250 K": 0.817, "300 K": 0.886, "400 K": 0.973, "500 K": 1.02, "600 K": 1.05}, "notes_on_the_results": {"cautions": ["In this cell, some interpolated modes away from Γ are imaginary, and are left out."]}}, "dielectric_response": {"method": "Perturbation theory in r²SCAN+rVV10 by our DFT code, on a shifted 2×2×2 mesh, with the ions' part from the harmonic modes at Γ. One soft mode can dominate that part in a cell.", "known_error": "These weren't themselves checked against measurements. In 356 oxide cells both constants were a median 2% above those of a method in VASP, whose static constant erred by about 25% against measured oxides. That one was 1.6 to 1.8 times too high for five of nine films with much La or Zr, and only 0.4 to 0.6 of the four highest measured constants, those of Nb₂O₅, SrTa₂O₆, LaLuO₃ and a bismuth borate.", "electronic_dielectric_constant": 4.31, "static_dielectric_constant": 23.8, "mean_born_charges_e": {"Al": 2.93, "Hf": 4.99, "La": 4.3, "O": -2.47, "Zr": 5.14}}, "run_times": ["r²SCAN+rVV10 relaxation, perturbation theory with a field and Allen–Feldman sums in our DFT code (98 atoms): 703 s on 16 vCPUs (AMD EPYC)."]}